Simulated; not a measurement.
{"formula": "La5Fe2Bi", "space_group": "Fmmm", "property": "electric field gradients and quadrupole couplings", "method": {"name": "r²SCAN", "program": "dft", "known_error": "In our tests on 74 crystals, none a known magnet or with a U, 83 quadrupole couplings lay typically 10% from the measured ones, but small ones can be far off, and in four salts with nearly degenerate d orbitals Fe's Mössbauer splittings were mostly 1.6 to 3 times too large."}, "notes": ["The gradients are for atoms at rest. Vzz is the tensor's principal value of largest size. A coupling is the size of eQVzz/h, for the isotope's tabulated quadrupole moment Q (Stone, IAEA, INDC(NDS)-0833, 2021, and for Bi arXiv:2503.19488). A site's number counts its element's sites in the structure's order. The gradients are calculated with harder PAW data than usual, which can change the gradients at elements other than Bi by about a tenth.", "Spin–orbit coupling is left out, which can move the gradients at and beside Bi. In our tests it moved some heavy elements' by next to nothing, and Bi's in Bi₂Se₃ by over half.", "The gradients are those of the magnetic state, whose order, uneven filling of the orbitals or slight distortion can give a site a gradient or an asymmetry that the structure's symmetry forbids. Where it makes a site's atoms differ, the largest is given. An NQR line leaves out the hyperfine field of that order, which would split it.", "The remaining notes are on the crystal's structure and ground state.", "r²SCAN puts the magnetic metals Cr, Fe and Co too low in energy beside many of their compounds, so one that has been made can seem unstable, most of all where that element is among its competing phases.", "r²SCAN can give a metal moments that are too large, or that the real one lacks, and can choose the wrong order."], "caution": "Some of these results are doubtful; see the notes after them.", "values": {"sites": {"La1": {"Vzz_1e21_V_per_m2": -7.69, "asymmetry": 0.19, "isotope": "139La", "quadrupole_coupling_size_MHz": 38.3, "highest_NQR_line_MHz": 8.17}, "La2": {"Vzz_1e21_V_per_m2": 4.9, "asymmetry": 0.15, "isotope": "139La", "quadrupole_coupling_size_MHz": 24.4, "highest_NQR_line_MHz": 5.22}, "La3": {"Vzz_1e21_V_per_m2": -4.48, "asymmetry": 0.95, "isotope": "139La", "quadrupole_coupling_size_MHz": 22.3, "highest_NQR_line_MHz": 4.32}, "Fe1": {"Vzz_1e21_V_per_m2": -1.12, "asymmetry": 0.09}, "Fe2": {"Vzz_1e21_V_per_m2": -4.81, "asymmetry": 0.76}, "Bi": {"Vzz_1e21_V_per_m2": 6.52, "asymmetry": 0.8, "Vzz_axis": "along c (towards a neighbouring La)", "isotope": "209Bi", "quadrupole_coupling_size_MHz": 66.5, "highest_NQR_line_MHz": 10.5}}}, "structure": {"cell": {"a": 11.469, "b": 11.614, "c": 14.637}, "sites": [["La", "8e", 0.25, 0.25, 0], ["La", "16m", 0, 0.1596, 0.1277], ["La", "16n", 0.1627, 0, 0.3563], ["Fe", "8g", 0.1463, 0, 0], ["Fe", "8h", 0, 0.392, 0], ["Bi", "8f", 0.25, 0.25, 0.25]], "relaxed_in": "r²SCAN", "starting_structure": "a guess, made by putting other elements into a known structure and scaling its cell"}, "ground_state": {"method": "r²SCAN", "program": "dft", "energy_above_hull_meV_per_atom": 131, "magnetic_order": "antiferromagnetic"}, "notes_on_the_results": {"notes": ["By Löwdin's projections, Bi's p orbital along the axis of Vzz holds 1.25 electrons, and the two across it 1.28 each on average. These counts move charge from anions to cations, so they compare only between sites with like neighbours, and to about 0.03 electron. In our tests an imbalance of under 0.2 electron followed the gradient poorly.", "At La1, La2, La3, Fe1 and Fe2, a coarser mesh of k-points may change the gradient by up to a quarter, or by 0.04 × 10²¹ V/m² where it is small.", "Where the asymmetry is near 1, Vzz's sign and axis say little.", "The remaining notes are on the crystal's structure and ground state.", "The crystal's relaxation began in space group I4/mcm with 16 atoms in the primitive cell, and didn't keep that symmetry.", "Started from a learned potential's guess instead, DFT relaxes the crystal into another form, with space group I4/mcm and 30.50 Å³ per atom, which is 8 meV per atom lower, and which the energy above the hull doesn't count."]}, "run_times": {"this_property": ["r²SCAN single point with electric field gradients, 2 runs (32 atoms, spin-polarised, 800 eV cutoff): 5.5 min (60 k-points) and 11 min (128 k-points) on 16 vCPUs.", "r²SCAN single point (32 atoms, 108 k-points, spin-polarised): 2.7 min on 16 vCPUs (AMD EPYC).", "Together these used 5.1 vCPU-hours."]}}